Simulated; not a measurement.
{"formula": "SrGa3(BO3)4", "space_group": "R32", "property": "surface energy and work function", "of": {"face": "(1 0 -1 1)", "terminations": ["O, with O at 0.76 Å and B at 0.93 Å beneath it as cut", "O, with O at 0.17 Å and Ga at 0.51 Å beneath it as cut"]}, "method": {"name": "r²SCAN on a slab", "program": "dft", "known_error": "In our r²SCAN tests on four faces of Fe and Ni, work functions were 0.25 to 1.0 eV too low, and Fe's mean surface energy matched measurement; other magnets' are untested."}, "notes": ["The slab was started in the crystal's magnetic order, and no other was tried at the face.", "The surface stress is rough: in our test on one face of a metal, it went from 0.8 to 1.9 N/m with the mesh and the thickness.", "The cut breaks 8.4 Ga–O (1.91 to 2.02 Å) and 2.8 Sr–O (2.47 Å) bonds per nm², for the two new faces together.", "The slab's two sides differ, so its energy and stress are their means, and any pair of numbers is in the order of the terminations.", "The slab is bare and stoichiometric. A learned potential (PET-OMat) chose its cut and starting positions, from which r²SCAN relaxed it, with its middle held. A reconstruction may have been missed, and no other thickness was tried.", "The remaining notes are on the crystal's structure and ground state.", "Without a U, r²SCAN can turn an insulating oxide or halide with moments into a metal.", "r²SCAN can give a metal moments that are too large, or that the real one lacks, and can choose the wrong order."], "caution": "Some of these results are doubtful; see the notes after them.", "structure": {"cell": {"a": 9.497, "c": 7.665}, "sites": [["Sr", "3a", 0, 0, 0], ["Ga", "9d", 0.5547, 0, 0], ["B", "3b", 0, 0, 0.5], ["B", "9e", 0.442, 0, 0.5], ["O", "9e", 0.5889, 0, 0.5], ["O", "9e", 0.855, 0, 0.5], ["O", "18f", 0.0302, 0.2204, 0.1944]], "relaxed_in": "r²SCAN", "starting_structure": "a calculated one from the Alexandria database", "slab": {"atoms": 40, "thickness_A": 11.2, "surface_cell": {"a": 6.05, "b": 6.05, "gamma": 103.4}}}, "values": {"mean_surface_energy_J_per_m2": 0.63, "work_function_eV": [6.54, 7.03], "mean_tensile_surface_stress_averaged_over_directions_N_per_m": 2.9, "outer_atoms_move_out_from_slab_middle_A": [{"O": 0.12}, {"O": -0.06}]}, "ground_state": {"method": "r²SCAN", "program": "dft", "energy_above_hull_meV_per_atom": 84, "magnetic_order": "ferromagnetic", "kind_of_order_is_decided_in_this_method": false}, "notes_on_the_results": {"notes": ["Those differ slightly, which adds to the error of any difference between the runs, and can by itself fail a check.", "Another cut of this face gives 0.53 J/m², as the mean of its two sides.", "The remaining notes are on the crystal's structure and ground state.", "The magnetic order is undecided, since a rougher run with opposed spins, which are slight within the atomic spheres, ended near or below parallel spins and wasn't followed up.", "The ground state's Fermi level lies about 0.2 eV below a gap of about 5.2 eV, with 1 hole between them for every 20 atoms. A functional without exact exchange, or a high symmetry, can spread out a carrier that the real crystal traps."]}, "run_times": {"this_property": ["The learned potential PET-OMat, first guess at the structure, which DFT may not use (20 atoms): 12 s on 4 vCPUs (Intel Xeon).", "The learned potential PET-OMat, screening and relaxations of candidate slabs, 4 runs: from 1.7 min (at most 96 atoms, 1 face) to 20 min (at most 200 atoms, 7 faces) on 16 vCPUs, summing to 31 min.", "r²SCAN relaxation in a fixed cell (80 atoms, 20 k-points, spin-polarised, cell with vacuum, 23 steps): 72 min on 16 vCPUs (AMD EPYC).", "r²SCAN single point, 9 runs (spin-polarised): from 90 s (20 atoms, 1,008 k-points) to 9.3 min (80 atoms, 48 k-points, cell with vacuum) on 16 vCPUs, summing to 31 min.", "r²SCAN single point with band energies (80 atoms, 48 k-points, bands at 17 k-points, spin-polarised, cell with vacuum): 7.2 min on 16 vCPUs (Intel Xeon).", "r²SCAN relaxation in a fixed cell, 4 runs (spin-polarised, cell with vacuum): from 2.4 min (60 atoms, 24 k-points, 8 steps) to 4.5 min (40 atoms, 36 k-points, 6 steps) on 16 vCPUs, summing to 14 min.", "Together these used 41 vCPU-hours.", "These runs were for 5 cuts of its faces together."]}}